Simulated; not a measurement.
{"material": "amorphous SiO₂/largely crystalline HfO₂ with an oxide layer of 50% Ge and 50% Rb, at 3.6×10¹⁴ cations/cm²", "family": "thinner and thicker dipole layers between amorphous silica and largely crystalline hafnia", "design": {"dopant": "Rb", "codopant": "Ge", "share": 50, "cations": 4}, "added_cations_1e14_per_cm2": {"Ge": 1.81, "Rb": 1.81}, "method": "Learned potentials made this structure. NEP89 quenched the two films, and PET-MAD relaxed them, and then, with every mass set to 25 u, melted the middle of the stack at 5000 K, held it at 3200 K for 4.5 ps, cooled it to 1400 K in 9 ps and then to 100 K, and relaxed it. r²SCAN at 500 eV (PAW, Γ point, dipole correction) then relaxed it for up to 12 steps, towards 0.12 eV/Å. Atoms tagged 0 stayed where the potentials put them, and those tagged 2 moved as one body. The undoped stacks' and crystalline oxides' values were calculated beforehand in the DFT code, with the same PAW files. A threshold shift is the vacuum step of a blank, which is the same stack with a layer of HfO₂, less this stack's. The blank's layer has as many cations as this one. What HSE06 adds to the blank is taken from a blank with eight. No cell was tested for whether bonds still join the silica to the hafnia.", "check_against_measurements": "At this dose the method failed its check. With La, Al and Y, mean shifts from the blank were 0.165 V off, where predicting no shift gives 0.166, though the three came out in the measured order. From the stack with no layer, which wasn't the check's zero, they were 0.05 V off. The measured values were interpolated or scaled from other doses, and the other elements and quantities are unchecked at this one. No measured shift was compared for Ge. No measured shift was compared for Rb.", "limits": "There is no silicon channel, gate metal or fixed charge, and the layer was put at the interface by hand. The potentials have no explicit long-range electrostatics. PET-MAD's energies favour large dipoles more than r²SCAN's do, so it probably exaggerates differences between layers. The slab's free faces can set its gap. The melt's height is fixed by an assumed volume for each oxide, which the added thickness mostly repeats.", "note": "This is one small glass. Its step scatters from glass to glass by 0.6 to 1.2 V, depending on the layer, so only the mean of many is a prediction. A state's shares are as the DFT code divides it among the atoms, and another division would give other shares.", "zero_of_the_shifts": "The blank only adds HfO₂ to HfO₂, which should shift nothing, yet its vacuum step lies 0.21 ± 0.05 V from that of the stack with no layer, for an unknown cause. So the zero of these shifts is unsure by about that much, and those from the blank were mostly more negative than the measured ones.", "threshold_shift_of_all_cells_V": {"mean": -0.811, "standard_error": 0.086, "cells": 125, "mean_from_the_stack_with_no_layer": -0.596}, "r2SCAN": {"vacuum_step_hafnia_less_silica_eV": -0.515, "slab_gap_eV": 4.272, "highest_filled_state_shares": {"O": 0.95, "Si": 0.0, "Hf": 0.05, "Ge": 0.0, "Rb": 0.0}, "lowest_empty_state_shares": {"O": 0.6, "Si": 0.1, "Hf": 0.2, "Ge": 0.08, "Rb": 0.02}, "threshold_shift_V": -0.402, "largest_force_left_eV_per_angstrom": 0.11, "dopants": {"Ge": {"effective_coordination_number": 4.36, "oxygen_bond_angstrom": 1.789, "share_of_its_oxygens_on_Si": 0.33, "share_of_its_oxygens_on_Hf": 0.67}, "Rb": {"effective_coordination_number": 6.97, "oxygen_bond_angstrom": 2.999, "share_of_its_oxygens_on_Si": 0.5, "share_of_its_oxygens_on_Hf": 0.5}}, "Si_O_Si_bridges": 44, "oxygens_on_one_Si": 9, "O_O_bonds": 0}, "structure_from_the_learned_potentials": {"cell_angstrom": [10.5, 10.5, 27.0], "elements": "O Si O O O O O O Si Si O O O Si O O O Si O O Si O O O Si Si O Si Si Si Si O O O O O O Si Si O Si O Si O O O O O Si Si O O O Si O O O Si O O Si O Si O O Si Si O O O O O Hf O O O Hf O O O O O O O O O Hf O Hf O O O O O O O Hf O O O O O Hf O Hf O O O Hf O Hf Hf Hf O O O Hf O Hf Hf O O O Hf Hf O Hf O Hf O O Hf O O O Hf O Hf Hf Hf O Hf O O Ge O O Rb O O O Rb Ge", "tags": "110000110001111101010001101100011000100010010101110001001001010101101000212111222211222212122122111221111212222212121111211221222122111112122111111111111", "positions_angstrom": [[0.149, 8.771, 14.052], [0.756, 1.204, 9.117], [7.84, 9.416, 5.491], [8.157, 5.403, 7.28], [1.144, 0.239, 5.738], [3.814, 4.537, 5.478], [7.571, 9.239, 9.824], [6.654, 1.043, 9.589], [5.002, 1.686, 6.013], [2.759, 5.348, 6.441], [5.724, 2.92, 5.267], [6.116, 10.088, 12.475], [5.003, 9.578, 10.043], [4.93, 9.332, 11.644], [7.505, 6.786, 10.638], [5.193, 7.683, 11.815], [7.448, 3.324, 8.788], [10.18, 3.708, 10.829], [1.737, 1.59, 7.86], [3.422, 9.866, 12.012], [8.158, 5.497, 5.652], [0.932, 2.723, 5.54], [3.029, 6.828, 5.859], [9.486, 4.727, 9.698], [0.018, 10.366, 13.872], [9.995, 9.21, 8.543], [9.855, 8.317, 9.944], [2.155, 3.467, 12.671], [6.322, 9.556, 6.057], [4.019, 7.942, 6.475], [8.679, 4.283, 8.33], [5.162, 5.875, 9.845], [1.044, 4.242, 11.569], [1.177, 5.092, 6.34], [6.14, 9.698, 7.675], [0.122, 8.522, 5.495], [0.773, 3.114, 13.784], [4.744, 5.787, 8.337], [5.435, 4.437, 5.722], [9.903, 0.354, 8.593], [5.998, 6.41, 11.122], [5.652, 0.36, 5.396], [0.051, 3.935, 6.117], [5.959, 5.07, 12.029], [9.838, 3.474, 7.512], [5.217, 3.139, 10.161], [8.956, 8.503, 7.531], [1.735, 0.33, 10.112], [2.186, 0.449, 11.679], [6.118, 2.427, 8.983], [4.578, 7.365, 7.911], [5.369, 8.294, 5.643], [9.338, 4.465, 5.164], [8.386, 8.165, 10.674], [8.583, 6.984, 5.252], [2.973, 9.179, 6.384], [0.151, 2.406, 9.975], [1.333, 9.26, 6.341], [5.412, 1.902, 7.558], [3.459, 4.292, 11.891], [9.041, 8.372, 5.909], [8.95, 0.352, 13.549], [1.845, 1.586, 6.24], [8.476, 8.511, 12.234], [5.596, 4.886, 7.284], [4.976, 3.728, 11.708], [6.322, 10.026, 9.226], [3.397, 1.702, 5.83], [0.88, 0.08, 12.524], [3.217, 5.222, 8.023], [0.969, 8.95, 7.898], [6.674, 5.241, 5.023], [6.419, 7.642, 21.551], [0.568, 0.713, 15.147], [10.375, 5.904, 21.924], [1.015, 9.497, 17.659], [7.808, 2.517, 16.649], [9.63, 3.472, 16.036], [2.317, 9.4, 21.971], [5.122, 9.392, 21.92], [2.635, 4.145, 20.147], [10.416, 4.156, 19.961], [6.834, 7.383, 17.305], [6.745, 3.876, 17.676], [2.318, 5.894, 21.965], [7.891, 0.646, 20.16], [6.417, 0.643, 21.547], [7.563, 9.396, 21.977], [0.052, 3.995, 17.803], [10.422, 0.647, 19.964], [3.767, 9.443, 18.321], [10.367, 2.407, 21.915], [2.641, 0.645, 20.156], [4.175, 7.238, 16.037], [5.172, 7.637, 19.962], [7.894, 7.65, 20.166], [1.719, 2.377, 15.561], [5.338, 2.694, 12.892], [7.254, 8.955, 14.758], [5.165, 4.142, 19.954], [2.311, 2.399, 21.966], [2.558, 1.951, 12.093], [7.769, 9.063, 16.707], [9.057, 9.263, 18.376], [4.977, 2.719, 14.86], [10.424, 7.661, 19.971], [3.53, 1.396, 15.798], [7.888, 4.151, 20.154], [3.756, 5.894, 20.438], [7.558, 2.396, 21.966], [9.006, 5.9, 20.45], [1.168, 4.148, 21.544], [4.557, 0.675, 17.532], [5.171, 0.638, 19.959], [1.116, 2.035, 17.516], [5.12, 5.888, 21.916], [4.987, 7.815, 17.734], [8.601, 0.575, 16.612], [0.07, 7.753, 17.867], [0.195, 6.991, 14.802], [5.116, 2.395, 21.913], [9.399, 7.783, 16.237], [4.623, 4.306, 16.095], [1.173, 7.65, 21.554], [1.168, 0.649, 21.549], [4.2, 5.738, 18.269], [3.757, 9.395, 20.443], [7.563, 5.893, 21.975], [9.001, 2.4, 20.441], [4.176, 2.573, 18.302], [10.373, 9.408, 21.935], [3.752, 2.396, 20.436], [3.047, 3.477, 14.23], [1.946, 6.193, 14.138], [9.763, 5.798, 18.261], [9.248, 3.719, 13.938], [9.085, 3.412, 11.973], [6.413, 4.144, 21.542], [10.327, 0.521, 17.775], [9.01, 9.4, 20.455], [2.642, 7.648, 20.159], [2.918, 5.722, 15.776], [5.953, 9.747, 17.291], [1.705, 4.24, 16.589], [7.661, 9.679, 13.27], [5.966, 1.636, 16.299], [9.165, 2.482, 18.344], [2.097, 6.836, 11.219], [9.425, 5.646, 14.055], [7.382, 3.247, 14.758], [1.336, 6.84, 16.559], [6.656, 6.176, 14.798], [5.054, 4.151, 17.973]]}, "structure_after_r2SCAN": {"cell_angstrom": [10.5, 10.5, 27.0], "elements": "O Si O O O O O O Si Si O O O Si O O O Si O O Si O O O Si Si O Si Si Si Si O O O O O O Si Si O Si O Si O O O O O Si Si O O O Si O O O Si O O Si O Si O O Si Si O O O O O Hf O O O Hf O O O O O O O O O Hf O Hf O O O O O O O Hf O O O O O Hf O Hf O O O Hf O Hf Hf Hf O O O Hf O Hf Hf O O O Hf Hf O Hf O Hf O O Hf O O O Hf O Hf Hf Hf O Hf O O Ge O O Rb O O O Rb Ge", "tags": "110000110001111101010001101100011000100010010101110001001001010101101000212111222211222212122122111221111212222212121111211221222122111112122111111111111", "positions_angstrom": [[0.097, 8.545, 13.869], [0.769, 1.172, 9.104], [7.84, 9.416, 5.491], [8.157, 5.403, 7.28], [1.144, 0.239, 5.738], [3.814, 4.537, 5.478], [7.584, 9.234, 9.808], [6.636, 1.036, 9.592], [5.002, 1.686, 6.013], [2.759, 5.348, 6.441], [5.724, 2.92, 5.267], [6.114, 10.054, 12.411], [4.999, 9.533, 10.01], [4.922, 9.284, 11.611], [7.449, 6.719, 10.49], [5.211, 7.646, 11.793], [7.448, 3.324, 8.788], [10.142, 3.65, 10.778], [1.737, 1.59, 7.86], [3.42, 9.816, 11.977], [8.158, 5.497, 5.652], [0.932, 2.723, 5.54], [3.029, 6.828, 5.859], [9.484, 4.728, 9.69], [-0.027, 10.14, 13.782], [9.995, 9.21, 8.543], [9.848, 8.264, 9.904], [2.089, 3.392, 12.584], [6.322, 9.556, 6.057], [4.019, 7.942, 6.475], [8.679, 4.283, 8.33], [5.074, 5.868, 9.854], [0.962, 4.209, 11.562], [1.177, 5.092, 6.34], [6.14, 9.698, 7.675], [0.122, 8.522, 5.495], [0.708, 2.857, 13.647], [4.744, 5.787, 8.337], [5.435, 4.437, 5.722], [9.903, 0.354, 8.593], [5.976, 6.364, 11.091], [5.652, 0.36, 5.396], [0.051, 3.935, 6.117], [5.919, 5.01, 11.976], [9.838, 3.474, 7.512], [5.164, 3.155, 10.063], [8.956, 8.503, 7.531], [1.701, 0.238, 10.076], [2.175, 0.376, 11.635], [6.119, 2.419, 8.968], [4.578, 7.365, 7.911], [5.369, 8.294, 5.643], [9.338, 4.465, 5.164], [8.362, 8.08, 10.588], [8.583, 6.984, 5.252], [2.973, 9.179, 6.384], [0.199, 2.406, 9.913], [1.333, 9.26, 6.341], [5.412, 1.902, 7.558], [3.395, 4.242, 11.803], [9.041, 8.372, 5.909], [8.924, 0.162, 13.433], [1.845, 1.586, 6.24], [8.425, 8.322, 12.164], [5.596, 4.886, 7.284], [4.909, 3.689, 11.618], [6.323, 10.016, 9.227], [3.397, 1.702, 5.83], [0.903, -0.013, 12.514], [3.217, 5.222, 8.023], [0.969, 8.95, 7.898], [6.674, 5.241, 5.023], [6.321, 7.285, 21.302], [0.459, 0.424, 15.121], [10.277, 5.546, 21.675], [0.915, 9.131, 17.415], [7.717, 2.155, 16.444], [9.554, 3.118, 15.831], [2.219, 9.042, 21.722], [5.024, 9.034, 21.672], [2.537, 3.787, 19.898], [10.318, 3.798, 19.712], [6.713, 7.032, 17.104], [6.657, 3.512, 17.463], [2.219, 5.536, 21.716], [7.793, 0.288, 19.911], [6.319, 0.285, 21.298], [7.465, 9.038, 21.728], [-0.051, 3.662, 17.602], [10.324, 0.289, 19.715], [3.646, 9.095, 18.066], [10.269, 2.049, 21.666], [2.543, 0.287, 19.907], [4.076, 6.865, 15.775], [5.074, 7.279, 19.714], [7.796, 7.292, 19.918], [1.642, 2.114, 15.414], [5.257, 2.578, 12.718], [7.142, 8.678, 14.581], [5.067, 3.784, 19.706], [2.213, 2.041, 21.717], [2.53, 1.899, 11.96], [7.652, 8.719, 16.534], [8.971, 8.922, 18.136], [4.923, 2.432, 14.684], [10.326, 7.303, 19.722], [3.432, 1.121, 15.536], [7.79, 3.793, 19.905], [3.657, 5.536, 20.189], [7.46, 2.038, 21.717], [8.908, 5.542, 20.202], [1.07, 3.79, 21.295], [4.44, 0.317, 17.293], [5.072, 0.281, 19.711], [1.045, 1.726, 17.349], [5.022, 5.53, 21.667], [4.86, 7.458, 17.489], [8.48, 0.216, 16.387], [-0.036, 7.396, 17.62], [0.096, 6.722, 14.56], [5.018, 2.037, 21.664], [9.286, 7.457, 15.991], [4.561, 3.982, 15.916], [1.075, 7.292, 21.305], [1.07, 0.291, 21.3], [4.1, 5.397, 18.042], [3.659, 9.038, 20.194], [7.465, 5.535, 21.726], [8.903, 2.042, 20.192], [4.082, 2.224, 18.049], [10.275, 9.05, 21.686], [3.654, 2.038, 20.188], [2.964, 3.376, 14.118], [1.816, 5.894, 13.865], [9.637, 5.457, 18.016], [9.16, 3.435, 13.791], [9.009, 3.208, 11.819], [6.315, 3.786, 21.294], [10.259, 0.174, 17.49], [8.912, 9.042, 20.206], [2.544, 7.29, 19.91], [2.808, 5.368, 15.491], [5.827, 9.392, 17.053], [1.623, 3.938, 16.432], [7.62, 9.504, 13.182], [5.873, 1.288, 16.082], [9.07, 2.125, 18.101], [2.077, 6.736, 11.043], [9.312, 5.357, 13.878], [7.285, 2.921, 14.567], [1.222, 6.496, 16.29], [6.611, 5.844, 14.685], [4.966, 3.81, 17.761]]}, "run_times": ["melt and quench of 2 cells with the learned potential PET-MAD, 64 runs (153 atoms): 1,929 to 5,661 s each on 4 vCPUs (AMD EPYC, Intel Xeon).", "r²SCAN relaxation, 128 runs (153 atoms): 96 to 841 s each on 16 vCPUs (AMD EPYC, Intel Xeon).", "HSE06 single point, 4 runs (153 atoms): 446 to 728 s each on 16 vCPUs (AMD EPYC, Intel Xeon)."]}